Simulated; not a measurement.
{"formula": "BaFeP2O7", "space_group": "P2_1/c", "property": "electric field gradients and quadrupole couplings", "method": {"name": "r²SCAN+U (U = 2.5 eV on Fe)", "program": "dft", "known_error": "In our tests on 74 crystals, none a known magnet or with a U, 83 quadrupole couplings lay typically 10% from the measured ones, but small ones can be far off, and in four salts with nearly degenerate d orbitals Fe's Mössbauer splittings were mostly 1.6 to 3 times too large."}, "notes": ["The gradients are for atoms at rest. Vzz is the tensor's principal value of largest size. A coupling is the size of eQVzz/h, for the isotope's tabulated quadrupole moment Q (Stone, IAEA, INDC(NDS)-0833, 2021). A site's number counts its element's sites in the structure's order.", "The gradients are those of the magnetic state, whose order, uneven filling of the orbitals or slight distortion can give a site a gradient or an asymmetry that the structure's symmetry forbids. Where it makes a site's atoms differ, the largest is given. An NQR line leaves out the hyperfine field of that order, which would split it.", "The remaining notes are on the crystal's structure and ground state.", "In our tests on oxides, the gap in r²SCAN with a U missed measured ones by 0.5 eV on average, and was about as often too wide as too narrow.", "r²SCAN+U can choose the wrong magnetic order, or give one to a crystal that really has none."], "caution": "Some of these results are doubtful; see the notes after them.", "structure": {"cell": {"a": 5.584, "b": 8.425, "c": 13.915, "beta": 112.37}, "sites": [["Ba", "4e", 0.0625, 0.1409, 0.2827], ["Fe", "4e", 0.4227, 0.1576, 0.6081], ["P", "4e", 0.2029, 0.6898, 0.0154], ["P", "4e", 0.4161, 0.5488, 0.6594], ["O", "4e", 0.0643, 0.1667, 0.4817], ["O", "4e", 0.2116, 0.6722, 0.9077], ["O", "4e", 0.2835, 0.6279, 0.546], ["O", "4e", 0.2962, 0.0776, 0.8038], ["O", "4e", 0.2971, 0.6261, 0.7305], ["O", "4e", 0.3416, 0.1257, 0.1456], ["O", "4e", 0.406, 0.5869, 0.0973]], "relaxed_in": "r²SCAN+U (U = 2.5 eV on Fe)", "starting_structure": "a guess, made by putting other elements into another crystal's structure, and relaxing or resizing it with learned potentials"}, "values": {"sites": {"Ba": {"Vzz_1e21_V_per_m2": -8.3, "asymmetry": 0.73, "isotope": "137Ba", "quadrupole_coupling_size_MHz": 47.4, "highest_NQR_line_MHz": 25.7}, "Fe": {"Vzz_1e21_V_per_m2": 12.0, "asymmetry": 0.81}, "P1": {"Vzz_1e21_V_per_m2": 5.04, "asymmetry": 0.28}, "P2": {"Vzz_1e21_V_per_m2": 5.04, "asymmetry": 0.3}, "O1": {"Vzz_1e21_V_per_m2": 9.27, "asymmetry": 0.4, "Vzz_axis": "towards a neighbouring P", "isotope": "17O", "quadrupole_coupling_size_MHz": 5.74, "highest_NQR_line_MHz": 1.67}, "O2": {"Vzz_1e21_V_per_m2": 8.14, "asymmetry": 0.27, "Vzz_axis": "towards a neighbouring P", "isotope": "17O", "quadrupole_coupling_size_MHz": 5.04, "highest_NQR_line_MHz": 1.49}, "O3": {"Vzz_1e21_V_per_m2": 13.1, "asymmetry": 0.5, "Vzz_axis": "at 25° to its shortest bond (to P)", "isotope": "17O", "quadrupole_coupling_size_MHz": 8.12, "highest_NQR_line_MHz": 2.33}, "O4": {"Vzz_1e21_V_per_m2": 7.79, "asymmetry": 0.03, "Vzz_axis": "towards a neighbouring P", "isotope": "17O", "quadrupole_coupling_size_MHz": 4.82, "highest_NQR_line_MHz": 1.45}, "O5": {"Vzz_1e21_V_per_m2": 7.94, "asymmetry": 0.3, "Vzz_axis": "towards a neighbouring P", "isotope": "17O", "quadrupole_coupling_size_MHz": 4.91, "highest_NQR_line_MHz": 1.45}, "O6": {"Vzz_1e21_V_per_m2": 9.42, "asymmetry": 0.24, "Vzz_axis": "towards a neighbouring P", "isotope": "17O", "quadrupole_coupling_size_MHz": 5.83, "highest_NQR_line_MHz": 1.73}, "O7": {"Vzz_1e21_V_per_m2": 8.96, "asymmetry": 0.23, "Vzz_axis": "towards a neighbouring P", "isotope": "17O", "quadrupole_coupling_size_MHz": 5.55, "highest_NQR_line_MHz": 1.65}}}, "ground_state": {"method": "r²SCAN+U", "program": "dft", "energy_above_hull_meV_per_atom": 0, "magnetic_order": "antiferromagnetic"}, "notes_on_the_results": {"notes": ["By Löwdin's projections, O1's p orbital along the axis of Vzz holds 1.57 electrons, and the two across it 1.78 each on average; O3's p orbital along the axis of Vzz holds 1.48 electrons, and the two across it 1.80 each on average; O6's p orbital along the axis of Vzz holds 1.58 electrons, and the two across it 1.79 each on average. These counts move charge from anions to cations, so they compare only between sites with like neighbours, and to about 0.03 electron. In our tests such counts followed large changes of a gradient, but not always those of about 10%.", "Where the asymmetry is near 1, Vzz's sign and axis say little.", "The remaining notes are on the crystal's structure and ground state.", "The electrons with a U may settle in several states, and this is the lowest that a search found in this cell."]}, "run_times": {"this_property": ["r²SCAN+U single point with electric field gradients (44 atoms, 60 k-points, spin-polarised): 2.5 min on 16 vCPUs (AMD EPYC).", "r²SCAN+U single point (44 atoms, 60 k-points, spin-polarised): 3.5 min on 16 vCPUs (AMD EPYC).", "Together these used 95 vCPU-minutes."]}}